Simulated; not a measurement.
{"formula": "BaEuMgBi2", "space_group": "Cmc2_1", "property": "relaxed structure and formation energy", "method": {"name": "r²SCAN+rVV10", "program": "dft"}, "notes": ["A learned potential took the relaxation's first steps, and DFT finished it. No distortion of lower symmetry was looked for, except any that an order of spins or orbitals brings, so the crystal may be unstable against one.", "The values with spin–orbit coupling rest on a further run, with no atom moved and the spins started along c. All the others leave it out. In our tests on four compounds of Pb, formation energies lay 0.12 eV per atom below measured enthalpies on average without the coupling, and 0.03 below with it.", "The hull is built from a list of measured and predicted phases of these elements, in the same method. Most of those were relaxed by a learned potential and then loosely by DFT, which in a few left the potential's cell as it was.", "Without spin–orbit coupling, which lowers free atoms of Tl, Pb, Bi and Po, the cohesive energy is too high.", "A label such as Bi1 counts that element's sites, in the structure's order.", "Our list of phases has no other structure of this formula, so none was compared.", "r²SCAN can make the volume of a compound of divalent Eu 5% too small."], "caution": "Some of these results are doubtful; see the notes after them.", "values": {"formation_energy_eV_per_atom": -1.013, "energy_above_hull_meV_per_atom": 0, "cohesive_energy_eV_per_atom": 3.32, "band_gap_eV": 0.0, "states_at_fermi_level_per_eV_per_atom": null, "unenhanced_sommerfeld_coefficient_mJ_per_K2_per_mol_of_atoms": null, "density_g_per_cm3": 6.81, "volume_Å3_per_atom": 35.66, "magnetic_order": "ferromagnetic", "kind_of_order_is_decided_in_this_method": false, "net_moment_μB_per_formula_unit": 7.0, "formation_energy_with_spin_orbit_eV_per_atom": -0.992, "band_gap_with_spin_orbit_eV": 0.0, "states_at_fermi_level_with_spin_orbit_per_eV_per_atom": null, "dimensions_of_bonding": 3, "is_polar": true, "nearest_neighbours_Å": {"Mg–Bi": 2.92, "Eu–Bi": 3.3, "Ba–Bi": 3.56}, "neighbours": {"Ba": "6 Bi at 3.56 to 4.06 Å, 1 Mg at 4.03 Å and 1 Eu at 4.07 Å", "Eu": "5 Bi (1 at 3.30, 2 at 3.35 and 2 at 3.37 Å), 4 Mg (2 at 3.50 and 2 at 3.80 Å), 2 Eu at 3.88 Å and 1 Ba at 4.07 Å [1 more Bi at 4.03 Å]", "Mg": "4 Bi (2 at 2.92, 1 at 3.03 and 1 at 3.05 Å), 4 Eu (2 at 3.50 and 2 at 3.80 Å) and 1 Ba at 4.03 Å", "Bi1": "2 Mg at 2.92 Å (116° apart), 1 Eu at 3.30 Å and 4 Ba (2 at 3.56, 1 at 3.68 and 1 at 4.06 Å) [1 more Eu at 4.03 Å]", "Bi2": "2 Mg at 3.03 and 3.05 Å, 4 Eu (2 at 3.35 and 2 at 3.37 Å) and 2 Ba at 3.60 Å"}, "lowest_mixture_of_other_formulas": [{"formula": "Ba2MgBi2", "space_group": "Ibam", "share_of_atoms": 0.375, "formation_energy_eV_per_atom": -1.025, "structure_is_by_analogy": true}, {"formula": "Eu4Bi3", "space_group": "I-43d", "share_of_atoms": 0.35, "formation_energy_eV_per_atom": -1.138, "structure_is_from": "the Materials Project"}, {"formula": "BaMg2Bi2", "space_group": "P-3m1", "share_of_atoms": 0.25, "formation_energy_eV_per_atom": -0.792, "structure_is_from": "the Materials Project"}, {"formula": "Mg", "share_of_atoms": 0.025}], "energy_above_that_mixture_meV_per_atom": -32}, "structure": {"cell": {"a": 4.94, "b": 18.925, "c": 7.629}, "sites": [["Ba", "4a", 0, 0.1997, 0], ["Eu", "4a", 0, 0.019, 0.2898], ["Mg", "4a", 0, 0.4069, 0.1203], ["Bi", "4a", 0, 0.1654, 0.5249], ["Bi", "4a", 0, 0.4384, 0.5093]], "relaxed_in": "r²SCAN+rVV10", "before_relaxation": {"source": "a guess, made by putting other elements into another crystal's structure, and relaxing or resizing it with learned potentials", "space_group": "Cmc2_1", "cell": {"a": 4.947, "b": 19.071, "c": 7.736}, "sites": [["Ba", "4a", 0, 0.2002, 0], ["Eu", "4a", 0, 0.0194, 0.2878], ["Mg", "4a", 0, 0.4082, 0.12], ["Bi", "4a", 0, 0.1646, 0.5262], ["Bi", "4a", 0, 0.438, 0.5074]]}}, "notes_on_the_results": {"notes": ["The formation energy is relative to bcc Ba, distorted bcc Eu (antiferromagnetic in r²SCAN+rVV10), hcp Mg and rhombohedral Bi.", "The relaxed crystal is itself among the listed phases, one built by analogy with a form of BaCaMgBi₂.", "The magnetic order is undecided, since the lowest states are too close to rank with confidence.", "It has no gap, as the valence and conduction bands overlap, by at least 0.04 eV. r²SCAN puts europium's filled 4f states too high, which often closes a gap, and then makes its magnetic order unreliable. In that functional the crystal's electrons nearly fill whole bands, so the real one may well be a semiconductor.", "With spin–orbit coupling it has no gap, as the valence and conduction bands, of both spins together, overlap by at least 0.07 eV. Without it there is none, as they overlap by at least 0.04 eV. The two overlaps come from different k-points, so a change in them needn't all be the coupling's.", "r²SCAN+rVV10 can choose the wrong magnetic order in a metal.", "No value is given for the states at the Fermi level or the Sommerfeld coefficient, since the states vary too steeply with energy there for an average to describe them."], "on_the_method": {"known_error": "On compounds with a large volume per atom in our tests, it missed measured formation enthalpies by 0.06 eV per atom and volumes by 1.7% on average. Its competing phases and elements may have used any of our builds. Put on one zero, their energies agreed within 0.13 meV per atom in nine of ten, but about one magnetic run in fifty ended in another state."}}, "run_times": {"relaxation_and_ground_state": ["The learned potential PET-OMat, first guess at the structure, which DFT may not use (10 atoms): 8 s on 4 vCPUs (AMD EPYC).", "r²SCAN+rVV10 single point (10 atoms, 36 k-points, spin-polarised): 29 s on 4 vCPUs (Intel Xeon).", "r²SCAN+rVV10 single point, 12 runs (spin-polarised, light settings): from 11 s (10 atoms, 160 k-points) to 3.1 min (40 atoms, 60 k-points) on 16 vCPUs, summing to 10 min.", "r²SCAN+rVV10 relaxation, 3 runs (spin-polarised): from 24 s (10 atoms, 135 k-points, 6 steps) to 54 s (20 atoms, 120 k-points, 2 steps) on 16 vCPUs, summing to 2.0 min.", "r²SCAN+rVV10 single point with band energies, 4 runs (10 atoms, 240 k-points, spin-polarised): from 17 s (bands at 10 k-points) to 64 s (bands at 152 k-points) on 16 vCPUs, summing to 2.7 min.", "r²SCAN+rVV10 single point with density of states (10 atoms, 48 k-points, 384-point k-mesh for the density of states, spin-polarised): 17 s on 16 vCPUs (AMD EPYC).", "r²SCAN+rVV10+SOC single point with density of states (10 atoms, 48 k-points, 384-point k-mesh for the density of states): 81 s on 16 vCPUs (Intel Xeon).", "r²SCAN+rVV10+SOC single point with band energies (10 atoms, 48 k-points, bands at 20 k-points): 19 s on 16 vCPUs (AMD EPYC).", "Together these used 4.5 vCPU-hours."]}}